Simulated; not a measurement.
{"formula": "C15H10N2OS", "space_group": "P-1", "property": "band gap", "method": {"name": "HSE06, without phonons or spin–orbit coupling, but for the values that name the coupling", "program": "dft", "known_error": ""}, "notes": ["HSE06's band edges were sought on its k-mesh, at points where the ground state's bands lie at or near their edges, and where its own levels pointed to a narrower gap. So a place that symmetry doesn't fix is usually taken from those bands, and is only rough.", "Coordinates of k are in the reciprocal axes of the conventional cell."], "values": {"band_gap_eV": 3.07, "gap_type": "direct", "valence_top_at": "near k = (0.2, 0.25, 0.5)", "conduction_bottom_at": "near k = (0.2, 0.25, 0.5)", "least_direct_gap_eV": 3.07, "band_gap_with_spin_orbit_eV": 3.07}, "structure": {"cell": {"a": 6.918, "b": 8.07, "c": 11.406, "alpha": 87.11, "beta": 77.39, "gamma": 72.16}, "sites": [["C", "2i", 0.0279, 0.2391, 0.4673], ["C", "2i", 0.0494, 0.5453, 0.6831], ["C", "2i", 0.0886, 0.3544, 0.3838], ["C", "2i", 0.1236, 0.0888, 0.8055], ["C", "2i", 0.1122, 0.7732, 0.0408], ["C", "2i", 0.1709, 0.7766, 0.5168], ["C", "2i", 0.1983, 0.6668, 0.9375], ["C", "2i", 0.235, 0.8495, 0.0914], ["C", "2i", 0.2497, 0.5588, 0.6671], ["C", "2i", 0.3194, 0.0381, 0.725], ["C", "2i", 0.3094, 0.6755, 0.5833], ["C", "2i", 0.4063, 0.6401, 0.8857], ["C", "2i", 0.4005, 0.4453, 0.7367], ["C", "2i", 0.4444, 0.8213, 0.0384], ["C", "2i", 0.4728, 0.2814, 0.0641], ["H", "2i", 0.0004, 0.4556, 0.7485], ["H", "2i", 0.137, 0.1602, 0.5183], ["H", "2i", 0.1005, 0.6099, 0.9016], ["H", "2i", 0.2436, 0.3663, 0.3692], ["H", "2i", 0.2193, 0.8679, 0.453], ["H", "2i", 0.3219, 0.3775, 0.8077], ["H", "2i", 0.3105, 0.3064, 0.1077], ["H", "2i", 0.4641, 0.6884, 0.5703], ["H", "2i", 0.4579, 0.1236, 0.9241], ["H", "2i", 0.4759, 0.6518, 0.3225], ["O", "2i", 0.4891, 0.462, 0.2124], ["N", "2i", 0.0903, 0.1893, 0.8991], ["N", "2i", 0.4805, 0.0036, 0.6599], ["S", "2i", 0.0868, 0.9704, 0.218]], "relaxed_in": "r²SCAN+rVV10", "starting_structure": "a measured one from the Crystallography Open Database"}, "ground_state": {"method": "r²SCAN+rVV10", "program": "dft", "energy_above_hull_meV_per_atom": 271, "band_gap_eV": 2.35, "magnetic_order": "none"}, "notes_on_the_results": {"notes": ["The valence bands are as high at the zone-boundary point k = (0.5, 0.5, 0.5), to within 0.01 eV.", "The conduction bands are as low at a point near k = (0.17, 0.33, 0.33), to within 0.01 eV.", "Spin–orbit coupling doesn't change the gap in r²SCAN on this structure, and so is taken not to change HSE06's.", "The remaining notes are on the crystal's structure and ground state.", "Its volume ends 7% smaller than in the measured structure from which it began. The calculation leaves out thermal and zero-point expansion."]}, "run_times": {"this_property": ["HSE06 single point with band energies (58 atoms, 18 k-points, bands at 9 k-points): 75 s on 32 vCPUs (Intel Xeon).", "r²SCAN single point, 2 runs (58 atoms): 18 s (18 k-points) and 28 s (80 k-points) on 16 vCPUs (Intel Xeon).", "r²SCAN single point with band energies, 2 runs (58 atoms, 18 k-points): 15 s (bands at 38 k-points) and 51 s (bands at 96 k-points) on 16 vCPUs (Intel Xeon).", "r²SCAN+SOC single point with band energies (58 atoms, 18 k-points, with a search for the band edges over many further k-points): 76 s on 16 vCPUs (Intel Xeon).", "Together these used 90 vCPU-minutes.", "Of these, the runs added for a study of the band edges with spin–orbit coupling (methods run: r²SCAN, r²SCAN+SOC) used 50 vCPU-minutes.", "A calculation may also rest on runs that weren't added for it."]}}